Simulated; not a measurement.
{"formula": "SrCuSeF", "space_group": "P4/nmm", "property": "vacancy", "of": {"defect": "Sr vacancy", "charge": 0}, "method": {"name": "r²SCAN supercell, relaxed in a fixed cell", "program": "dft", "known_error": "In 25 pure metals the vacancy's energy was 0.3 eV from the measured one on average and up to 1.1 eV off, and five vacancies other than O's in compounds with a gap were 0.2 to 1.1 eV too low; no alloy or metallic compound was checked, and of magnetic compounds only two oxides, whose O vacancies were 0.3 and 0.9 eV too high."}, "notes": ["It is in a supercell of 64 atoms that repeats every 11.5 Å.", "In the compound the chemical potential of Sr is at most its element's, and wherever it is lower, the vacancy costs less by as much.", "Only the neutral defect was calculated, though in a crystal with a gap a charged one may cost less.", "The remaining notes are on the crystal's structure and ground state.", "r²SCAN puts Cu's and Ag's filled d levels too high, so such a compound's gap is typically 0.6 to 1.1 eV too narrow, and can close."], "caution": "Some of these results are doubtful; see the notes after them.", "structure": {"origin_choice": 2, "cell": {"a": 4.05, "c": 8.846}, "sites": [["Sr", "2c", 0.25, 0.25, 0.3392], ["Cu", "2a", 0.75, 0.25, 0], ["Se", "2c", 0.25, 0.25, 0.8318], ["F", "2b", 0.75, 0.25, 0.5]], "relaxed_in": "r²SCAN", "starting_structure": "a calculated one from the Materials Project"}, "values": {"formation_energy_with_its_atom_put_in_its_element_eV": 5.23, "the_same_with_no_atom_moved_eV": 6.19, "element_as": "fcc Sr (space group Fm-3m, ferromagnetic in r²SCAN, unlike the real metal; the moments lower that metal by about 8 meV per Sr atom)", "change_of_net_moment_muB": 0.0}, "ground_state": {"method": "r²SCAN", "program": "dft", "energy_above_hull_meV_per_atom": 0, "magnetic_order": "none"}, "notes_on_the_results": {"notes": ["Relaxing moves the nearest atoms: 4 F by 0.23 Å outwards.", "The crystal's gap in r²SCAN is 1.75 eV, and the vacancy leaves 2.0 holes in the valence band or near it. Electrons or holes crowd the band of so small a cell, and an estimate of that, 0.05 eV, has been taken off the energy.", "Many real oxides, nitrides and halides trap a hole on one or two anions beside a cation's vacancy, and a functional without exact exchange tends to spread it. So such a vacancy's empty levels may lie much deeper in the gap, and nothing here shows that it is a shallow acceptor.", "A learned potential (PET-OMat) gave DFT its first guess, and found no other low minimum by pushing the atoms around this vacancy. A further starting structure for DFT had a new bond between two of the vacancy's anions. That gave no clearly lower form."]}, "run_times": {"this_property": ["The learned potential PET-OMat, relaxations of a supercell with a vacancy (63 atoms, 1 defect position): 30 s on 16 vCPUs (Intel Xeon).", "r²SCAN relaxation in a fixed cell, 3 runs (2×2×2 k-mesh): from 20 s (63 atoms, 4 steps) to 58 s (63 atoms, 8 steps) on 16 vCPUs (AMD EPYC), summing to 1.7 min.", "r²SCAN single point, 5 runs (63 atoms): from 23 s to 33 s (both of those: 2×2×2 k-mesh, spin-polarised) on 16 vCPUs (AMD EPYC), summing to 2.3 min.", "r²SCAN single point, 2 runs: 7 s (8 atoms, 128 k-points) and 42 s (63 atoms, 2×2×2 k-mesh) on 4 vCPUs (AMD EPYC).", "r²SCAN single point (8 atoms, 64 k-points): 6 s on 4 vCPUs (AMD EPYC).", "Together these used 76 vCPU-minutes.", "Its runs, timed or not, include those on the perfect crystal, but not any shared ones behind its element's energy."]}}